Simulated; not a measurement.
{"formula": "Pt2Te3", "space_group": "R-3m", "property": "core-level shift in X-ray photoemission", "of": {"line": "Pt 4f", "reference": "platinum, in space group 225"}, "method": {"name": "r²SCAN without spin–orbit coupling, with a core electron lifted to the Fermi level on one atom in a supercell of 160 atoms, and the valence electrons relaxed (ΔSCF). Our own script subtracts the reference crystal's result", "program": "VASP 6.6.1", "known_error": "In our tests on 43 lines of metals it missed the measured shifts by 0.3 eV on average, and Pd's and Pt's in intermetallics were about 0.6 too high."}, "notes": ["The sites of Pt are numbered as the structure lists them, and a value without a site is the mean over its atoms.", "A positive shift is a higher binding energy than the reference's. The initial-state part is from the level's depth in the ground state, and the screening part is positive where the hole is screened less well than in the reference. Satellites, vibrations and surfaces are left out.", "The level's depth is from the crystal's own cell, and the screening part from two runs of the supercell with the same settings, with the hole and without. There the hole's atom is a species of its own, and the others may have softer PAW files.", "The reference was calculated at its measured structure."], "values": {"binding_energy_from_the_fermi_level_eV": 72.15, "binding_energy_shift_eV": 1.08, "initial_state_part_eV": 0.42, "screening_part_eV": 0.66, "binding_energy_from_the_fermi_level_by_site_eV": {"Pt1": 72.53, "Pt2": 71.78}, "binding_energy_shift_by_site_eV": {"Pt1": 1.46, "Pt2": 0.71}, "initial_state_part_by_site_eV": {"Pt1": 0.84, "Pt2": 0.0}, "screening_part_by_site_eV": {"Pt1": 0.62, "Pt2": 0.71}, "counted_from": "the Fermi level", "reference_counted_from": "the Fermi level"}, "structure": {"cell": {"a": 4.012, "c": 51.652}, "sites": [["Pt", "6c", 0, 0, 0.0513], ["Pt", "6c", 0, 0, 0.1526], ["Te", "6c", 0, 0, 0.2551], ["Te", "6c", 0, 0, 0.3584], ["Te", "6c", 0, 0, 0.4625]], "relaxed_in": "r²SCAN+rVV10", "starting_structure": "a measured one from the Crystallography Open Database"}, "ground_state": {"method": "r²SCAN+rVV10", "program": "our DFT code", "energy_above_hull_meV_per_atom": 0, "magnetic_order": "none"}, "run_times": {"this_property": ["VASP, r²SCAN ground state with its core levels, 2 runs: 17 s (1 atom, 24×24×24 k-mesh) and 81 s (10 atoms, 400 k-points) on 16 vCPUs.", "VASP, r²SCAN ΔSCF core-level binding energy from a ground state and a core-hole run, 3 runs: from 4.8 min (27 atoms, 4×4×4 k-mesh) to 1.7 h (160 atoms, 2×2×2 k-mesh) on 16 vCPUs (AMD EPYC), summing to 2.7 h.", "Together these used 44 vCPU-hours.", "Its runs, timed or not, include those on its reference."]}}